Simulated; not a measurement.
{"formula": "CaMo6S8", "space_group": "R-3", "property": "vacancy", "of": {"defect": "S vacancy", "site": ["S", "6c", 0, 0, 0.2396], "charge": 0}, "method": {"name": "r²SCAN supercell, relaxed in a fixed cell", "program": "dft", "known_error": "In 25 pure metals the vacancy's energy was 0.3 eV from the measured one on average and up to 1.1 eV off; no alloy or metallic compound was checked, and of magnetic compounds only two oxides, whose O vacancies were 0.3 and 0.9 eV too high."}, "notes": ["It is in a supercell of 60 atoms that repeats every 11.3 Å.", "In the compound the chemical potential of S is at most its element's, and wherever it is lower, the vacancy costs less by as much.", "An element's sites are numbered in the order in which the structure lists them."], "values": {"formation_energy_with_its_atom_put_in_its_element_eV": 3.03, "the_same_with_no_atom_moved_eV": 3.27, "element_as": "orthorhombic S₈ (space group Fddd)", "change_of_net_moment_muB": 0.0}, "structure": {"cell": {"a": 9.242, "c": 11.374}, "sites": [["Ca", "3a", 0, 0, 0], ["Mo", "18f", 0.0158, 0.1728, 0.4024], ["S", "6c", 0, 0, 0.2396], ["S", "18f", 0.0068, 0.3777, 0.251]], "relaxed_in": "r²SCAN", "starting_structure": "a calculated one from the Materials Project"}, "ground_state": {"method": "r²SCAN", "program": "dft", "energy_above_hull_meV_per_atom": 0, "magnetic_order": "none"}, "notes_on_the_results": {"notes": ["Of the sites that DFT relaxed, the cheapest is S1.", "Relaxing moves the nearest atoms: 3 Mo by 0.06 Å outwards; 1 Ca by 0.03 Å inwards.", "A learned potential (PET-OMat) gave DFT its first guesses, and found no other low minimum by pushing the atoms around this vacancy. Also relaxed: S2, 0.28 eV higher (its largest move is Ca's 0.37 Å). That comparison is only on the relaxation's coarser k-points.", "The remaining notes are on the crystal's structure and ground state.", "The ground state's Fermi level lies about 0.3 eV below a gap of about 1.3 eV, with 2 holes between them for every 15 atoms."]}, "run_times": {"this_property": ["The learned potential PET-OMat, relaxations of a supercell with a vacancy (59 atoms, 2 defect positions): 30 s on 16 vCPUs (Intel Xeon).", "r²SCAN relaxation in a fixed cell, 6 runs (3×3×3 k-mesh): from 34 s (59 atoms, 7 steps) to 4.4 min (59 atoms, spin-polarised, 5 steps) on 16 vCPUs (AMD EPYC), summing to 14 min.", "r²SCAN single point, 11 runs: from 12 s (15 atoms, 500 k-points) to 3.7 min (60 atoms, 5×5×5 k-mesh) on 16 vCPUs (AMD EPYC), summing to 24 min.", "r²SCAN single point (15 atoms, 108 k-points): 13 s on 4 vCPUs (AMD EPYC).", "Together these used 10 vCPU-hours.", "Its runs, timed or not, include those on the perfect crystal, but not any shared ones behind its element's energy."]}}